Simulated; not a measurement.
{"formula": "Sr2MgH6", "space_group": "P-3m1", "property": "Seebeck coefficient against doping and temperature", "of": {"carriers": "electrons"}, "method": {"name": "Boltzmann equation at a constant relaxation time, on r²SCAN's bands with spin–orbit coupling", "program": "The DFT code and BoltzTraP2 26.3.1", "known_error": "In our only tests with gaps over 1 eV in r²SCAN, on three oxides and TiCoSb, whose gaps reach 2.2 eV, it fell short of all 14 measured coefficients, typically by a third."}, "notes": ["BoltzTraP2 interpolated the bands from 283 k-points that symmetry leaves distinct, and misses further points near the edges by about 2 meV.", "Each mass is that of one parabolic band with as many electrons and the same conductivity or Seebeck coefficient.", "The values without an axis are for grains of all orientations side by side.", "While one sign of carrier conducts, the coefficient depends on how the relaxation time changes with energy, and not on its length. The second set of values has scattering in proportion to the density of states, which in doped crystals missed measurements by more, nearly always falling short, and sometimes had the wrong sign.", "The highest power factor is sought among the dopings of 10¹⁷ to 10²¹ per cm³ that give the coefficient the carriers' own sign, and leave the Fermi level within 0.5 eV of the gap.", "Doping only moves the Fermi level in the static crystal's bands, which is crude at 10²¹ per cm³. Phonon drag and polarons are left out, and whether the crystal can be so doped or so heated isn't calculated.", "The remaining notes are on the crystal's structure and ground state.", "The gap in r²SCAN is typically 20 to 30% too narrow, by our tests."], "structure": {"cell": {"a": 5.471, "c": 4.187}, "sites": [["Sr", "2d", "1/3", "2/3", 0.2636], ["Mg", "1a", 0, 0, 0], ["H", "6i", 0.1767, 0.8233, 0.7652]], "relaxed_in": "r²SCAN", "starting_structure": "a calculated one from the Materials Project"}, "values": {"net_doping_per_cm3": [1e+18, 1e+19, 1e+20, 1e+21], "seebeck_coefficient_microvolt_per_K": {"300 K": [-548, -352, -168, -49], "600 K": [-642, -444, -252, -91], "900 K": [-695, -497, -302, -125]}, "seebeck_coefficient_with_scattering_by_density_of_states_microvolt_per_K": {"300 K": [-492, -297, -125, -30], "600 K": [-589, -392, -203, -59], "900 K": [-643, -445, -251, -83]}, "seebeck_coefficient_by_axis_microvolt_per_K": {"a": {"300 K": [-548, -352, -168, -48], "600 K": [-642, -444, -252, -92], "900 K": [-696, -498, -302, -126]}, "c": {"300 K": [-548, -351, -168, -49], "600 K": [-642, -444, -251, -88], "900 K": [-693, -495, -299, -120]}}, "conductivity_over_relaxation_time_1e18_per_ohm_m_s": {"300 K": [0.065, 0.65, 6.4, 61], "600 K": [0.063, 0.63, 6.3, 60], "900 K": [0.061, 0.61, 6.1, 58]}, "conductivity_over_relaxation_time_by_axis_1e18_per_ohm_m_s": {"a": {"300 K": [0.071, 0.71, 7.1, 67], "600 K": [0.069, 0.69, 6.9, 66], "900 K": [0.067, 0.67, 6.7, 64]}, "c": {"300 K": [0.052, 0.52, 5.1, 50], "600 K": [0.051, 0.5, 5.0, 48], "900 K": [0.049, 0.49, 4.8, 45]}}, "fermi_level_above_the_conduction_band_bottom_eV": {"300 K": [-0.1, -0.04, 0.04, 0.22], "600 K": [-0.25, -0.13, 0.0, 0.21], "900 K": [-0.43, -0.25, -0.06, 0.19]}, "conductivity_mass_in_electron_masses": {"300 K": [0.43, 0.43, 0.44, 0.46], "600 K": [0.45, 0.45, 0.45, 0.47], "900 K": [0.46, 0.46, 0.46, 0.49]}, "seebeck_mass_in_electron_masses": {"300 K": [1.5, 1.5, 1.6, 1.6], "600 K": [1.6, 1.6, 1.6, 1.6], "900 K": [1.6, 1.6, 1.6, 1.6]}, "highest_power_factor_over_relaxation_time_1e10_W_per_m_K2_s": {"300 K": 19, "600 K": 54, "900 K": 91}, "doping_at_that_power_factor_per_cm3": {"300 K": 2e+20, "600 K": 5e+20, "900 K": 7e+20}, "seebeck_coefficient_at_that_power_factor_microvolt_per_K": {"300 K": -123, "600 K": -135, "900 K": -146}, "gap_of_these_bands_eV": 3.31}, "ground_state": {"method": "r²SCAN", "program": "dft", "energy_above_hull_meV_per_atom": 5, "magnetic_order": "none"}, "notes_on_the_results": {"notes": ["The bands have a gap of 3.31 eV, against a gap of 3.31 eV without spin–orbit coupling.", "Within 0.3 eV of their bottom, the conduction bands have minima at a point near k = (0, 0.49, 0.35) (6 valleys) and at Γ (one valley, 0.03 eV higher). Here k is in the reciprocal axes of the conventional cell. Valleys with a barrier of under 15 meV between them count as one."]}, "run_times": {"this_property": ["r²SCAN+SOC single point with band energies, 3 runs (9 atoms, 150 k-points): from 7 s (bands at 53 k-points) to 7 s (bands at 119 k-points) on 16 vCPUs (AMD EPYC), summing to 21 s.", "BoltzTraP2, band interpolation and Boltzmann transport (9 atoms, 6 bands, 283 irreducible k-points): 7 s on 4 vCPUs (AMD EPYC).", "BoltzTraP2, band interpolation and search for valleys (9 atoms, 6 bands, 283 irreducible k-points): 5 s on 4 vCPUs (AMD EPYC).", "Together these used 6.4 vCPU-minutes."]}}